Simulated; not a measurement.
{"formula": "Na5P3O10", "space_group": "C2/c", "property": "Seebeck coefficient against doping and temperature", "of": {"carriers": "electrons"}, "method": {"name": "Boltzmann equation at a constant relaxation time, on HSE06's bands with spin–orbit coupling, as our own script fitted them to its levels and r²SCAN's", "program": "The DFT code and BoltzTraP2 26.3.1", "known_error": "In our only tests with gaps over 1 eV in r²SCAN, on three oxides and TiCoSb, whose gaps reach 2.2 eV, it fell short of all 14 measured coefficients, typically by a third. Our checks add no k-points between the lines that a note describes, so a value can occasionally be off by several times what they show, above all where many bands cross near an edge, as in a supercell."}, "notes": ["Each mass is that of one parabolic band with as many electrons and the same conductivity or Seebeck coefficient.", "The values without an axis are for grains of all orientations side by side. In so low a symmetry the axes are the conductivity's principal ones, which are found anew at each doping and temperature.", "While one sign of carrier conducts, the coefficient depends on how the relaxation time changes with energy, and not on its length. The second set of values has scattering in proportion to the density of states, which in doped crystals missed measurements by more, nearly always falling short, and sometimes had the wrong sign.", "The highest power factor is sought among the dopings of 10¹⁷ to 10²¹ per cm³ that give the coefficient the carriers' own sign, and leave the Fermi level within 0.5 eV of the gap.", "Doping only moves the Fermi level in the static crystal's bands, which is crude at 10²¹ per cm³. Phonon drag and polarons are left out, and whether the crystal can be so doped or so heated isn't calculated.", "The remaining notes are on the crystal's structure and ground state.", "The gap in r²SCAN is typically 20 to 30% too narrow, by our tests."], "caution": "Some of these results are doubtful; see the notes after them.", "values": {"net_doping_per_cm3": [1e+18, 1e+19, 1e+20, 1e+21], "seebeck_coefficient_microvolt_per_K": {"300 K": [-407, -216, -70, null], "600 K": [-497, -301, -126, null], "900 K": [-550, -353, -168, null]}, "seebeck_coefficient_with_scattering_by_density_of_states_microvolt_per_K": {"300 K": [-363, -176, -46, null], "600 K": [-451, -257, -91, null], "900 K": [-503, -306, -128, null]}, "seebeck_coefficient_by_axis_microvolt_per_K": {"best conducting": {"300 K": [-407, -216, -70, null], "600 K": [-497, -301, -126, null], "900 K": [-550, -353, -168, null]}, "second": {"300 K": [-407, -216, -70, null], "600 K": [-497, -301, -126, null], "900 K": [-550, -353, -169, null]}, "third": {"300 K": [-407, -216, -70, null], "600 K": [-497, -301, -126, null], "900 K": [-550, -353, -168, null]}}, "conductivity_over_relaxation_time_1e18_per_ohm_m_s": {"300 K": [0.055, 0.54, 5.3, null], "600 K": [0.054, 0.53, 5.2, null], "900 K": [0.053, 0.52, 5.2, null]}, "conductivity_over_relaxation_time_by_axis_1e18_per_ohm_m_s": {"best conducting": {"300 K": [0.058, 0.58, 5.6, null], "600 K": [0.057, 0.57, 5.5, null], "900 K": [0.056, 0.56, 5.5, null]}, "second": {"300 K": [0.053, 0.53, 5.2, null], "600 K": [0.052, 0.52, 5.1, null], "900 K": [0.051, 0.51, 5.0, null]}, "third": {"300 K": [0.053, 0.53, 5.1, null], "600 K": [0.052, 0.52, 5.1, null], "900 K": [0.051, 0.51, 5.0, null]}}, "fermi_level_above_the_conduction_band_bottom_eV": {"300 K": [-0.06, 0.01, 0.15, null], "600 K": [-0.17, -0.04, 0.13, null], "900 K": [-0.3, -0.12, 0.11, null]}, "conductivity_mass_in_electron_masses": {"300 K": [0.52, 0.52, 0.53, null], "600 K": [0.53, 0.53, 0.54, null], "900 K": [0.54, 0.54, 0.55, null]}, "seebeck_mass_in_electron_masses": {"300 K": [0.51, 0.51, 0.52, null], "600 K": [0.51, 0.51, 0.52, null], "900 K": [0.52, 0.52, 0.52, null]}, "highest_power_factor_over_relaxation_time_1e10_W_per_m_K2_s": {"300 K": 3.0, "600 K": 8.3, "900 K": 15}, "doping_at_that_power_factor_per_cm3": {"300 K": 3e+19, "600 K": 9e+19, "900 K": 2e+20}, "seebeck_coefficient_at_that_power_factor_microvolt_per_K": {"300 K": -128, "600 K": -134, "900 K": -134}, "gap_of_these_bands_eV": 6.58}, "structure": {"cell": {"a": 15.918, "b": 5.201, "c": 11.186, "beta": 92.75}, "sites": [["Na", "4c", 0.25, 0.25, 0], ["Na", "8f", 0.038, 0.2395, 0.9603], ["Na", "8f", 0.1586, 0.2334, 0.7084], ["P", "4e", 0, 0.1977, 0.25], ["P", "8f", 0.1468, 0.3034, 0.4015], ["O", "8f", 0.0393, 0.0483, 0.1525], ["O", "8f", 0.0664, 0.399, 0.3071], ["O", "8f", 0.1186, 0.4094, 0.5197], ["O", "8f", 0.1501, 0.0135, 0.3931], ["O", "8f", 0.22, 0.447, 0.3525]], "relaxed_in": "r²SCAN", "starting_structure": "a measured one from the Crystallography Open Database"}, "ground_state": {"method": "r²SCAN", "program": "dft", "energy_above_hull_meV_per_atom": 0, "magnetic_order": "none"}, "notes_on_the_results": {"notes": ["The bands are r²SCAN's, corrected by a fit to HSE06's own levels at 36 k-points. Near the edges the fit misses a point that is left out of it by about 1 meV, on average.", "The bands have a gap of 6.58 eV, against a gap of 5.46 eV in r²SCAN with spin–orbit coupling.", "Within 0.3 eV of their bottom, the conduction bands have minima at Γ (one valley).", "The sums count the calculated bands' states within 1.2 eV of the band edges, with BoltzTraP2's limit on the Fermi function's argument (fd._FD_XMAX) set to 60. For the second set, our script finds the mean squared velocity at each energy in bins of 0.005 meV, on up to eight randomly shifted k-meshes.", "BoltzTraP2 interpolated the bands from 787 k-points that symmetry leaves distinct, and misses further points near the edges by about 1 meV. The crystal's lattice planes lie up to 11.2 Å apart, so each k-point near a band edge was put on a line of 16 across the zone, at right angles to those planes. As a check, the sums were repeated with lines of half as many, and with a Fourier series that is smoother from one line to the next, each time with other random shifts. That changes the given tables of Seebeck coefficients and conductivities by 3% or less, with a coefficient's size taken as at least 86 μV/K and at most 500.", "A null Seebeck coefficient at one doping is where the Fermi level would lie over 0.5 eV beyond the gap, which wasn't calculated.", "The remaining notes are on the crystal's structure and ground state.", "Another structure of this formula, a measured one (COD 2310801) in space group C2/c too but with its atoms arranged differently, lies 7 meV per atom above the crystal."]}, "run_times": {"this_property": ["r²SCAN+SOC single point with band energies, 6 runs (36 atoms, 24 k-points): from 13 s (bands at 5 k-points) to 1.7 min (bands at 30 k-points) on 16 vCPUs, summing to 4.8 min.", "Gaussian-process model of a hybrid's correction to the bands, 3 runs: 1 s each on 4 vCPUs (AMD EPYC), summing to 3 s.", "HSE06+SOC single point with band energies, 5 runs (36 atoms, 12 k-points, bands at 6 k-points, light settings): 1.9 to 3.3 min each on 32 vCPUs (Intel Xeon), summing to 14 min.", "r²SCAN+SOC single point with band energies, 11 runs (36 atoms, 24 k-points, bands at 66 k-points): 1.8 to 3.8 min each on 16 vCPUs (Intel Xeon), summing to 31 min.", "BoltzTraP2, band interpolation and Boltzmann transport, 3 runs (36 atoms, 18 bands): from 20 s (787 irreducible k-points) to 23 s (399 irreducible k-points) on 4 vCPUs (AMD EPYC), summing to 64 s.", "BoltzTraP2, band interpolation and search for valleys (36 atoms, 18 bands, 67 irreducible k-points): 4 s on 4 vCPUs (AMD EPYC).", "Together these used 17 vCPU-hours."]}}